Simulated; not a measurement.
{"formula": "Pb3TiO5", "space_group": "P2_1", "property": "quasiparticle band gap", "method": {"name": "G₀W₀ from r²SCAN with the DFT code's correction for the incomplete basis, without phonons or spin–orbit coupling, but for the values that name the coupling", "program": "The DFT code, with the basis correction from", "known_error": "In our tests on 28 compounds of Ti, V or Cr, G₀W₀ from r²SCAN with the basis correction and the self-energy's diagonal alone missed 9 measured band gaps by 0.3 eV on average (by 6% in the median) and by 0.9 at worst, and was too wide in 7 and too narrow in 2. It lay from 0.27 eV below to 2.61 eV above the 19 measured optical gaps, which excitons can lower, and differed from them by 32% in the median. Spin–orbit coupling was included in 24 of those tests."}, "notes": ["For the gap with spin–orbit coupling, each band edge is moved as the coupling moves it in r²SCAN.", "Excitons absorb light below this gap: by some tens of meV in a covalent semiconductor, by up to several tenths of an eV in an oxide, and by 1 to 4 eV where molecular ions or separate groups, such as NO₂⁻ or VO₄³⁻, hold them.", "Coordinates of k are in the reciprocal axes of the conventional cell."], "values": {"band_gap_eV": 4.08, "gap_type": "indirect", "valence_top_at": "zone-boundary point k = (0, 0, 0.5)", "conduction_bottom_at": "near k = (0.3, 0, 0.32)", "least_direct_gap_eV": 4.29, "least_direct_gap_at": "near k = (0.23, 0, 0.35)", "numerical_error_eV": 0.25, "quasiparticle_weight_at_valence_top": 0.77, "quasiparticle_weight_at_conduction_bottom": 0.81, "gap_between_the_same_states_in_r²SCAN_eV": 3.03, "gap_between_the_same_states_with_bare_exchange_eV": null, "band_gap_with_spin_orbit_eV": 3.9, "least_direct_gap_with_spin_orbit_eV": 4.09}, "structure": {"cell": {"a": 5.459, "b": 10.56, "c": 5.65, "beta": 93.63}, "sites": [["Pb", "2a", 0.0222, 0, 0.0096], ["Pb", "2a", 0.0091, 0.2711, 0.5024], ["Pb", "2a", 0.4727, 0.5167, 0.5488], ["Ti", "2a", 0.4714, 0.2793, 0.0465], ["O", "2a", 0.1436, 0.9558, 0.3947], ["O", "2a", 0.2014, 0.8154, 0.9011], ["O", "2a", 0.3266, 0.3598, 0.7862], ["O", "2a", 0.3191, 0.3471, 0.2959], ["O", "2a", 0.4117, 0.1117, 0.0399]], "relaxed_in": "r²SCAN", "starting_structure": "a calculated one from the Open Quantum Materials Database"}, "ground_state": {"method": "r²SCAN", "program": "dft", "energy_above_hull_meV_per_atom": 32, "band_gap_eV": 3.03, "band_gap_with_spin_orbit_eV": 2.85, "magnetic_order": "none"}, "notes_on_the_results": {"notes": ["On 18 k-points, with the screening and the empty bands cut off at 100 eV, G₀W₀'s gap is an unconverged 3.69 eV between the final edge states. Extrapolating the mesh, from 8 and 18 points, changes that by +0.01 eV. The DFT code's own correction for the incomplete basis, taken from two further runs on that finer mesh, one without it and one with it and with the program's own choice of bands and screening cutoff, changes it by +0.37 eV. An edge lies between the mesh's points, where the correction is interpolated. The numerical error is about ±0.25 eV, mostly from the basis. The basis's share of that error isn't measured for this crystal, but is taken as 40% of the correction, and at least 0.25 eV.", "An edge lies at a k-point that only the coarser mesh has, so the gap with bare exchange isn't given.", "The compact d levels of Ti converge very slowly with the basis in GW, so where they form a band edge, the gap rests on the DFT code's correction for that basis, and may be off by a few tenths of an eV. Its accuracy isn't established for Ti, where the error may be larger.", "As is usual, this G₀W₀ takes only the self-energy's diagonal, and linearises the quasiparticle equation. The weights Z are from the runs without the basis correction.", "The DFT code gives the quasiparticle levels and their correction for the basis, and our own scripts extrapolate them in k-points and interpolate them onto a denser mesh of k-points."]}, "run_times": {"this_property": ["G₀W₀@r²SCAN quasiparticle energies with their ground state (18 atoms, 8 k-points, 822 bands, 100 eV screening cutoff): 61 s on 4 vCPUs (AMD EPYC).", "G₀W₀@r²SCAN quasiparticle energies with their ground state (18 atoms, 18 k-points, 822 bands, 100 eV screening cutoff): 51 s on 16 vCPUs (AMD EPYC).", "r²SCAN single point with band energies, 2 runs (18 atoms, 36 k-points): 20 s (bands at 4 k-points) and 34 s (bands at 10 k-points) on 4 vCPUs (Intel Xeon).", "G₀W₀@r²SCAN quasiparticle energies without the basis correction, with their ground state (18 atoms, 18 k-points, 822 bands, 100 eV screening cutoff): 4.3 min on 4 vCPUs (Intel Xeon).", "G₀W₀@r²SCAN quasiparticle energies with the basis correction, with their ground state (18 atoms, 18 k-points, 518 bands, 101 eV screening cutoff): 4.2 min on 4 vCPUs (Intel Xeon).", "r²SCAN+SOC single point with band energies (18 atoms, 36 k-points, with a search for the band edges over many further k-points): 28 s on 16 vCPUs (AMD EPYC).", "Together these used 63 vCPU-minutes."]}}